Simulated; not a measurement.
{"formula": "BaSr2I6", "space_group": "C2/m", "property": "electric field gradients and quadrupole couplings", "method": {"name": "r²SCAN+rVV10", "program": "dft", "known_error": "In our tests on 74 crystals, 83 quadrupole couplings of various elements lay typically 10% from the measured ones, and within 25% four times in five, though small ones can be far off."}, "notes": ["The gradients are for atoms at rest. Vzz is the tensor's principal value of largest size. A coupling is the size of eQVzz/h, for the isotope's tabulated quadrupole moment Q (Stone, IAEA, INDC(NDS)-0833, 2021). A site's number counts its element's sites in the structure's order.", "Spin–orbit coupling is left out, which can move the gradients at and beside I. In our tests it moved some heavy elements' by next to nothing, and Bi's in Bi₂Se₃ by over half.", "The remaining notes are on the crystal's structure and ground state.", "The gap of a halide in r²SCAN+rVV10 is typically 25 to 35% too narrow, by our tests.", "With spin–orbit coupling a gap in r²SCAN+rVV10 is usually too narrow, so it needn't be nearer the real one than the gap without."], "values": {"sites": {"Ba": {"Vzz_1e21_V_per_m2": 4.27, "asymmetry": 0.53, "isotope": "137Ba", "quadrupole_coupling_size_MHz": 24.4, "highest_NQR_line_MHz": 12.7}, "Sr": {"Vzz_1e21_V_per_m2": 1.67, "asymmetry": 0.06, "isotope": "87Sr", "quadrupole_coupling_size_MHz": 12.3, "highest_NQR_line_MHz": 2.06}, "I1": {"Vzz_1e21_V_per_m2": -2.98, "asymmetry": 0.61, "Vzz_axis": "at 64° to its shortest bond (to Sr)", "isotope": "127I", "quadrupole_coupling_size_MHz": 49.6, "highest_NQR_line_MHz": 14.0}, "I2": {"Vzz_1e21_V_per_m2": -4.63, "asymmetry": 0.71, "Vzz_axis": "at 65° to its shortest bond (to Sr)", "isotope": "127I", "quadrupole_coupling_size_MHz": 77.0, "highest_NQR_line_MHz": 21.4}, "I3": {"Vzz_1e21_V_per_m2": 3.7, "asymmetry": 0.16, "Vzz_axis": "at 26° to its shortest bond (to Sr)", "isotope": "127I", "quadrupole_coupling_size_MHz": 61.5, "highest_NQR_line_MHz": 18.4}}}, "structure": {"cell": {"a": 19.572, "b": 4.892, "c": 8.907, "beta": 94.04}, "sites": [["Ba", "2a", 0, 0, 0], ["Sr", "4i", 0.3326, 0, 0.657], ["I", "4i", 0.1652, 0, 0.5929], ["I", "4i", 0.1741, 0, 0.0962], ["I", "4i", 0.4991, 0, 0.7316]], "relaxed_in": "r²SCAN+rVV10", "starting_structure": "a calculated one from the Alexandria database"}, "ground_state": {"method": "r²SCAN+rVV10", "program": "dft", "energy_above_hull_meV_per_atom": 47, "magnetic_order": "none"}, "notes_on_the_results": {"notes": ["By Löwdin's projections, I1's p orbital along the axis of Vzz holds 1.81 electrons, and the two across it 1.79 each on average; I2's p orbital along the axis of Vzz holds 1.81 electrons, and the two across it 1.79 each on average; I3's p orbital along the axis of Vzz holds 1.78 electrons, and the two across it 1.79 each on average. These counts move charge from anions to cations, so they compare only between sites with like neighbours, and to about 0.03 electron. In our tests an imbalance of under 0.2 electron followed the gradient poorly.", "The remaining notes are on the crystal's structure and ground state.", "Another structure of this formula, one from the Materials Project in space group C2/c, lies 17 meV per atom below the crystal."]}, "run_times": {"this_property": ["r²SCAN+rVV10 single point with electric field gradients (9 atoms, 120 k-points): 21 s on 16 vCPUs (Intel Xeon).", "r²SCAN+rVV10 single point (9 atoms, 120 k-points): 11 s on 16 vCPUs (AMD EPYC).", "Together these used 8.5 vCPU-minutes."]}}